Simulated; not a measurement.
{"formula": "AgCu2F4", "space_group": "C2/c", "property": "magnetic moments under pressure", "method": {"name": "r²SCAN, from cells of slightly less and more volume with the shape and atoms relaxed, at 0 K", "program": "dft", "known_error": "In our tests of r²SCAN on three strongly magnetic metals, the net moment's fall with pressure was within 12% of the measured one in two of them, but three times too small in YFe₂, and in 29 crystals whose d ln m/d ln V was 1 or more, another meta-GGA found no magnetic order in half, and typically differed by a factor of two in the rest."}, "notes": ["The remaining notes are on the crystal's structure and ground state.", "Without a U, r²SCAN can turn an insulating oxide or halide with moments into a metal.", "r²SCAN can give a metal moments that are too large, or that the real one lacks, and can choose the wrong order."], "caution": "The crystal's structure or ground state is in some doubt; see the notes after the results.", "values": {"log_moment_slope_with_log_volume": 0.03, "hydrostatic_bulk_modulus_GPa": 48.8}, "structure": {"cell": {"a": 7.712, "b": 10.307, "c": 5.337, "beta": 124.51}, "sites": [["Ag", "4e", 0, 0.3783, 0.25], ["Cu", "4a", 0, 0, 0], ["Cu", "4c", 0.25, 0.25, 0], ["F", "8f", 0.1148, 0.1789, 0.5916], ["F", "8f", 0.2175, 0.4247, 0.8288]], "relaxed_in": "r²SCAN", "starting_structure": "a calculated one from the Alexandria database"}, "ground_state": {"method": "r²SCAN", "program": "dft", "energy_above_hull_meV_per_atom": 129, "magnetic_order": "ferromagnetic", "kind_of_order_is_decided_in_this_method": false}, "notes_on_the_results": {"notes": ["With 2% less and more volume (steps of 0.02 in ln V), and the shape and atoms relaxed, in the same magnetic order, the pressure changes by +1.04 and −0.91 GPa, which is a bulk modulus of 48.8 GPa. Each 1% of volume changes a by 0.81%, b by 0.05% and c by 0.93%, and the angles too.", "The integral of the spin density's size, which is 0.16 μB per atom, changes by −0.06% when squeezed and by +0.06% when stretched, so d ln m/d ln V is 0.03. The net moment doesn't change.", "The remaining notes are on the crystal's structure and ground state.", "The crystal's relaxation began in space group I4_1/a with 14 atoms in the primitive cell, and didn't keep that symmetry.", "The magnetic order is undecided, since the lowest states are too close to rank with confidence.", "The ground state's Fermi level lies about 0.4 eV above a gap of about 0.6 eV, with 2 electrons between them for every 14 atoms."]}, "run_times": {"this_property": ["r²SCAN relaxation in a fixed cell, 9 runs (28 atoms, 288 k-points, spin-polarised): from 3.5 min to 14 min (both of those: 3 steps) on 16 vCPUs, summing to 62 min."]}}